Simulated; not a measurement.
{"formula": "Ti2V4Ge3C3", "space_group": "C2/c", "property": "orbital make-up of the electronic states", "method": {"name": "r²SCAN, with Löwdin's projections of the states", "program": "our DFT code", "known_error": "In our tests on 61 crystals, our DFT code and VASP agreed within 0.05 eV on a centre and 1 point on a share nine times in ten, but another choice of orbitals often changes a share by 10 to 60% of itself, and typically moves a centre by 0.1 eV, or by 0.3 for an early metal's d and 0.7 for a metal's p."}, "notes": ["Our DFT code projects the states on free atoms' orbitals, made orthogonal by Löwdin's method, and our own script averages over energy, so counts and shares are approximate.", "A shell's centre is the mean energy of the middle 80% of its filled states, over all its element's atoms, and its marks are the means around their 10% and 90% points. Its count includes its share of the bonds, so a formally empty shell has one too.", "Energies are from the Fermi level, and states are counted down to −17 eV. A shell may have gaps between its marks, so its centre is a mean and needn't be a level. Weight in a distant band can pull a mark far out, and the centre too.", "Densities of states are of both spins, and are converged to about 5%, except beside narrow peaks and in dips. Those at the Fermi level are averaged over about 0.1 eV, so beside a steep edge they take in its tail.", "The rest of the states lies in shells that aren't named, such as most elements' outer s, or in no orbital, as between the atoms. Most metals' empty p shells aren't projected on, so their neighbours' counts and shares take in part of that weight."], "values": {"filled_shells": {"Ti 3d": {"electrons_per_atom": 2.9, "centre_eV": -2.84, "lower_mark_eV": null, "upper_mark_eV": -0.4}, "V 3d": {"electrons_per_atom": 3.9, "centre_eV": -2.68, "lower_mark_eV": -6.6, "upper_mark_eV": -0.3}, "Ge 4s": {"electrons_per_atom": 1.4, "centre_eV": -9.05, "lower_mark_eV": -11.6, "upper_mark_eV": -4.8}, "Ge 4p": {"electrons_per_atom": 2.9, "centre_eV": -3.72, "lower_mark_eV": null, "upper_mark_eV": -1.6}, "C 2p": {"electrons_per_atom": 3.3, "centre_eV": -4.35, "lower_mark_eV": -5.8, "upper_mark_eV": -3.1}}, "states_at_the_fermi_level_per_eV_per_atom": 0.56, "mean_states_per_eV_per_atom_in_ranges_from_the_fermi_level": {"−1.5 to 0 eV": 0.42, "−0.3 to 0 eV": 0.65, "0 to 0.3 eV": 0.52, "0 to 1.5 eV": 0.69}, "shares_at_the_fermi_level_percent": {"V 3d": 65, "Ti 3d": 20, "Ge 4p": 9, "C 2p": 3, "Ge 4s": 1, "the rest": 2}, "states_at_the_fermi_level_per_eV_per_atom_of_its_element": {"Ti 3d": 0.69, "V 3d": 1.1, "Ge 4s": 0.026, "Ge 4p": 0.19, "C 2p": 0.059}}, "structure": {"cell": {"a": 9.045, "b": 5.23, "c": 12.749, "beta": 103.77}, "sites": [["Ti", "8f", 0.0503, 0.0823, 0.9043], ["V", "8f", 0.1121, 0.4145, 0.0853], ["V", "8f", 0.2224, 0.4176, 0.4146], ["Ge", "4e", 0, 0.5573, 0.25], ["Ge", "8f", 0.1797, 0.0958, 0.2504], ["C", "4c", 0.25, 0.25, 0], ["C", "8f", 0.084, 0.2522, 0.5]], "relaxed_in": "r²SCAN", "starting_structure": "a calculated one from the Open Quantum Materials Database"}, "ground_state": {"method": "r²SCAN", "program": "our DFT code", "energy_above_hull_meV_per_atom": 3, "magnetic_order": "none"}, "notes_on_the_results": {"notes": ["Part of Ti 3d lies far down, among the s bands, which pull its lower mark down to −7.5 eV, so that isn't given as a value.", "Part of Ge 4p lies far down, among the s bands, which pull its lower mark down to −8.3 eV, so that isn't given as a value.", "Within 1.5 eV of the Fermi level the density of states, per eV and atom and averaged over about 0.1 eV, is highest (0.92) at +0.65 eV. Within 1.5 eV of the Fermi level it is lowest (0.30) at −1.35 eV."]}, "run_times": {"this_property": ["Our DFT code, r²SCAN single point with density of states (24 atoms, 8×8×8 k-mesh, 15×15×15 k-mesh for the density of states): 3.5 min on 16 vCPUs (AMD EPYC)."]}}